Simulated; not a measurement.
{"title": "On fluorinated β-Ga₂O₃(010), with 11.6 F per nm², one Ga atom takes 2 OCH₃ in exchange for the surface's halide", "sort": "ligand exchange", "process": "A model of a step in thermal atomic layer etching. Materials and reagents are varied systematically, so this pair needn't be a known or workable etch.", "surface": "fluorinated β-Ga₂O₃(010), with 11.6 F per nm². The reacting atom is one of the top Ga atoms, chosen for its bonds to F. It starts with 3 F and 2 O as neighbours, of which no F is terminal.", "notation": "Each energy is that of its equation's right side less the left, so it's negative where energy is released. What isn't in square brackets is a gas.", "series": [{"series": "On fluorides and fluorinated surfaces, a metal atom takes 2 OCH₃ in exchange for the surface's halide", "what_changes": "the surface", "here": "fluorinated β-Ga₂O₃(010), with 11.6 F per nm²"}, {"series": "On fluorinated β-Ga₂O₃(010), with 11.6 F per nm², one Ga atom takes 2 of an anionic ligand in exchange for the surface's halide", "what_changes": "the ligand", "here": "OCH₃"}, {"series": "On fluorinated β-Ga₂O₃(010), with 11.6 F per nm², one Ga atom takes one OCH₃ after another", "what_changes": "their number", "here": 2}], "method": {"slab": "The slab was cut from the bulk crystal, with 6 planes, of which the lowest 2 are held. Some of the top layer's O were each exchanged for two F, at places that were sought with the learned potential PET-MAD and ranked in r²SCAN+rVV10. Its back has the same ending, which is held too. For this record DFT relaxed all but the 48 held atoms of the slab's 136 (Ga₄₈O₅₆F₃₂), in a periodic cell of 11.59 by 12.21 Å at 104° (1.37 nm²) that is 30 Å high.", "dft": "Plane-wave PAW DFT in our DFT code, with a cutoff of 570 eV (around which the plane waves fade out), the Γ point alone, Gaussian smearing of 0.02 eV and a dipole correction. Each gas is one molecule in a box, at the same cutoff. Structures were converged on r²SCAN+rVV10's own forces, to 0.03 eV/Å unless a doubt says otherwise, by our optimiser, in which a learned potential only chooses the next point. Each energy is then a single point with a search for lower electronic states, magnetic ones included. The values in HSE06-D3(BJ), rev-vdW-DF2, RPBE and ωB97M-V are such single points on r²SCAN+rVV10's structures, and not those methods' own minima or saddles. RPBE has no dispersion term, so can put a state that dispersion binds, as it does a large adsorbed molecule, far too high.", "search": "Each changed surface was searched with the potential PET-MAD-S 1.6, learned from r²SCAN without spin, with D3(BJ) added, in 144 to 624 relaxations from random starts, short hot dynamics, ligands placed anew and hops of anions. Only forms in which every ligand is whole and bonded to the reacting atom, and no other metal atom has moved by over 1.6 Å, were counted. Those counts include a deeper search, from new starts and with more moves of anions, for the surface with 2 OCH₃ on its Ga atom and 2 F fewer and the surface without its Ga atom and 3 F. The vacancy was also searched without the limit on moves. Molecules' shapes and spins were searched with the learned potential OrbMol-v2. DFT relaxed the lowest one or few of each, and its own lowest is given. A lower form may exist."}, "known_errors": ["This sort missed our check against the temperatures at which chlorosilanes and TiCl₄ begin to etch fluoride powders, which tests only an order. Over 17 cases, the energy of an atom's whole removal from one flat face in r²SCAN+rVV10 put 28 of 38 like pairs (74%) in the measured order, where the mark was 75% and chance gives 50%. Those cases rest on seven slabs, and no other ligand or sort of surface was tested.", "A search with twice the effort and another seed led DFT to a form of one of the changed surfaces over 0.1 eV lower in 11 of 46 repeated cases (by up to 1.33 eV). Those repeats were made without any deeper search. On halides, slabs with 1.5 to 2.1 times the atoms changed 12 cases' energies by 0.076 eV on average (2.1% of their mean size), and by at most 0.22. VASP, on the same structures and where it found the same total moments, changed 26 cases' energies by 0.035 eV on average (1.3% of their mean size), and by at most 0.18. A finer k-mesh changed 24 cases' energies by 0.007 eV on average (0.2% of their mean size), and by at most 0.08.", "With two or more ligands on the atom, one search alone can miss a far lower form. ", "Molecules and crystals passed our check of the changes between like cases, against measured or tabulated enthalpies, which include the vibrations that these energies lack. r²SCAN+rVV10's mean errors, with their shares of the enthalpies' mean size, were 0.17 eV (5%) for 19 sublimations of halides, 0.10 eV (9%) for 13 gaseous dimers and adducts, 0.31 eV (33%) for 9 gas reactions that each exchange two to four F for Cl (half of it from InF₃ alone) and 0.33 eV (35%) for 4 reactions that form gaseous acetylacetonates. In the first two groups its values mostly lie above the enthalpies. On r²SCAN+rVV10's structures the four shares were 4, 8, 50 and 52% in HSE06-D3(BJ); 11, 10, 39 and 46% in rev-vdW-DF2; 43, 42, 41 and 53% in RPBE; 4, 5, 35 and 24% in ωB97M-V.", "Energies are electronic ones, extrapolated to no smearing, with no zero-point, thermal or entropy terms and no spin–orbit coupling. They hold for this slab and coverage, and the slab's size wasn't varied for this case.", "These are differences between minima. No barrier was calculated, nor any decomposition of the ligands, and each gas is the one written molecule, though some would condense or form larger ones."], "values": [{"quantity": "energy to take up the last ligand from its acid", "definition": "[the surface with 1 OCH₃ on its Ga atom and 1 F fewer] + CH₃OH → [the surface with 2 OCH₃ on its Ga atom and 2 F fewer] + HF", "eV": {"r²SCAN+rVV10": -0.07, "HSE06-D3(BJ)": -0.11, "rev-vdW-DF2": -0.11, "RPBE": 0.25, "ωB97M-V": -0.12}, "agreement": "The 4 methods with dispersion agree on the sign, and span 0.05 eV. RPBE, without dispersion, has the opposite sign to r²SCAN+rVV10."}, {"quantity": "energy for the atom to leave with its ligands", "definition": "[the surface with 2 OCH₃ on its Ga atom and 2 F fewer] → [the surface without its Ga atom and 3 F] + GaF(OCH₃)₂", "eV": {"r²SCAN+rVV10": 5.69, "HSE06-D3(BJ)": 5.13, "rev-vdW-DF2": 4.74, "RPBE": 2.49, "ωB97M-V": 5.7}, "agreement": "The 4 methods with dispersion agree on the sign, and span 0.96 eV, or 17% of r²SCAN+rVV10's value. RPBE, without dispersion, has the same sign as r²SCAN+rVV10."}, {"quantity": "energy for the atom to leave as its plain halide", "definition": "[the starting surface] → [the surface without its Ga atom and 3 F] + GaF₃", "eV": {"r²SCAN+rVV10": 4.97, "HSE06-D3(BJ)": 4.35, "rev-vdW-DF2": 3.98, "RPBE": 2.21, "ωB97M-V": 4.9}, "agreement": "The 4 methods with dispersion agree on the sign, and span 0.99 eV, or 20% of r²SCAN+rVV10's value. RPBE, without dispersion, has the same sign as r²SCAN+rVV10."}, {"quantity": "energy of the whole removal from this site", "definition": "[the starting surface] + 2 CH₃OH → [the surface without its Ga atom and 3 F] + GaF(OCH₃)₂ + 2 HF", "eV": {"r²SCAN+rVV10": 5.44, "HSE06-D3(BJ)": 4.81, "rev-vdW-DF2": 4.4, "RPBE": 2.78, "ωB97M-V": 5.37}, "agreement": "The 4 methods with dispersion agree on the sign, and span 1.04 eV, or 19% of r²SCAN+rVV10's value. RPBE, without dispersion, has the same sign as r²SCAN+rVV10."}, {"quantity": "energy of the vacancy's healing", "definition": "[the surface without its Ga atom and 3 F] → [the surface without its Ga atom and 3 F, with its other metal atoms free to change sites]", "eV": {"r²SCAN+rVV10": -1.22, "HSE06-D3(BJ)": -1.05, "rev-vdW-DF2": -0.94, "RPBE": -0.64, "ωB97M-V": -1.12}, "agreement": "The 4 methods with dispersion agree on the sign, and span 0.28 eV, or 23% of r²SCAN+rVV10's value. RPBE, without dispersion, has the same sign as r²SCAN+rVV10."}, {"quantity": "dimerisation energy of the product", "definition": "2 GaF(OCH₃)₂ → (GaF(OCH₃)₂)₂", "eV": {"r²SCAN+rVV10": -2.35, "HSE06-D3(BJ)": -2.21, "rev-vdW-DF2": -1.98, "RPBE": -1.46, "ωB97M-V": -2.31}, "agreement": "The 4 methods with dispersion agree on the sign, and span 0.37 eV, or 16% of r²SCAN+rVV10's value. RPBE, without dispersion, has the same sign as r²SCAN+rVV10."}, {"quantity": "energy to take up the last ligand from another reagent", "definition": "[the surface with 1 OCH₃ on its Ga atom and 1 F fewer] + Si(CH₃)₃(OCH₃) → [the surface with 2 OCH₃ on its Ga atom and 2 F fewer] + SiF(CH₃)₃", "eV": {"r²SCAN+rVV10": -0.62, "HSE06-D3(BJ)": -0.61, "rev-vdW-DF2": -0.61, "RPBE": -0.36, "ωB97M-V": -0.63}, "agreement": "The 4 methods with dispersion agree on the sign, and span 0.02 eV, or 3% of r²SCAN+rVV10's value. RPBE, without dispersion, has the same sign as r²SCAN+rVV10."}, {"quantity": "energy of the whole removal from this site by that reagent", "definition": "[the starting surface] + 2 Si(CH₃)₃(OCH₃) → [the surface without its Ga atom and 3 F] + GaF(OCH₃)₂ + 2 SiF(CH₃)₃", "eV": {"r²SCAN+rVV10": 4.35, "HSE06-D3(BJ)": 3.79, "rev-vdW-DF2": 3.39, "RPBE": 1.55, "ωB97M-V": 4.34}, "agreement": "The 4 methods with dispersion agree on the sign, and span 0.96 eV, or 22% of r²SCAN+rVV10's value. RPBE, without dispersion, has the same sign as r²SCAN+rVV10."}], "notes": ["The energies of leaving and removal are to the vacancy at the atom's own site. Adding the energy of healing gives them once its neighbours have moved."], "states": {"about": "All of these are r²SCAN+rVV10's, unless a key names another method. An atom's number is its place in the cell, and a bonded neighbour is any atom within about 1.3 times the sum of the covalent radii. A slab's gap and edges are those of the whole thin slab at its k-points, surface states and underside included, so they aren't the material's own. Where a molecule has no bound empty level, its LUMO is a state of its box. The dipole is the whole cell's, and is positive where its positive end is on top. Numbers differ from state to state. Positions are those of the reacting atom, its ligands and their bonded neighbours, or of the atoms around a vacancy, with the vacuum along +z.", "each": [{"state": "the starting surface", "formula": "Ga₄₈O₅₆F₃₂", "bonded_neighbours_Å": {"Ga125": "O102 1.85, O116 1.87, F109 1.93, F131 1.94, F129 1.98"}, "bonds_that_tie_it_to_the_surface_Å": {"Ga125": [1.85, 1.87, 1.93, 1.94, 1.98]}, "bader_charges_e": {"Ga125": 2.11}, "gap_eV": {"r²SCAN+rVV10": 3.34, "HSE06-D3(BJ)": 4.58}, "band_edges_from_the_vacuum_eV": {"r²SCAN+rVV10": {"highest_filled": -8.92, "lowest_empty": -5.59}, "HSE06-D3(BJ)": {"highest_filled": -9.83, "lowest_empty": -5.24}}, "dipole_e_Å": 0.0, "positions_Å": "O102 4.33 -0.01 13.62; F109 5.69 2.14 14.81; O116 2.88 2.11 14.84; Ga125 4.26 0.91 15.23; F129 5.79 0.00 16.08; F131 2.89 0.00 16.27"}, {"state": "the surface with 1 OCH₃ on its Ga atom and 1 F fewer", "formula": "Ga₄₈CH₃O₅₇F₃₁", "other_starts_relaxed_by_dft_lie_higher_by_eV": [0.01, 0.2, 0.2], "bonded_neighbours_Å": {"Ga125": "O102 1.86, O116 1.88, O136 1.97, F109 1.95, F130 1.99"}, "bonds_that_tie_it_to_the_surface_Å": {"Ga125": [1.86, 1.88, 1.95, 1.99]}, "ligands'_bonds_to_metal_atoms_Å": ["OCH₃: O136–Ga125 1.97, O136–Ga126 1.98"], "rise_from_its_starting_place_Å": 0.01, "bader_charges_e": {"Ga125": 2.06, "O136": -1.18, "sum over the ligands": -0.59}, "gap_eV": {"r²SCAN+rVV10": 3.34, "HSE06-D3(BJ)": 4.59}, "dipole_e_Å": 0.35}, {"state": "the surface with 2 OCH₃ on its Ga atom and 2 F fewer", "formula": "Ga₄₈C₂H₆O₅₈F₃₀", "other_starts_relaxed_by_dft_lie_higher_by_eV": [0.05, 0.05, 0.09], "bonded_neighbours_Å": {"Ga125": "O102 1.86, O116 1.90, O140 2.00, O135 2.01, F109 1.97"}, "bonds_that_tie_it_to_the_surface_Å": {"Ga125": [1.86, 1.9, 1.97]}, "ligands'_bonds_to_metal_atoms_Å": ["OCH₃: O135–Ga125 2.01, O135–Ga127 1.92", "OCH₃: O140–Ga125 2.00, O140–Ga126 1.97"], "rise_from_its_starting_place_Å": 0.03, "bader_charges_e": {"Ga125": 2.03, "O135": -1.19, "O140": -1.18, "sum over the ligands": -1.2}, "gap_eV": {"r²SCAN+rVV10": 3.29, "HSE06-D3(BJ)": 4.53}, "band_edges_from_the_vacuum_eV": {"r²SCAN+rVV10": {"highest_filled": -8.07, "lowest_empty": -4.78}, "HSE06-D3(BJ)": {"highest_filled": -8.96, "lowest_empty": -4.43}}, "dipole_e_Å": 0.59, "positions_Å": "O102 4.33 -0.02 13.61; F109 5.69 2.08 14.82; O116 2.91 2.08 14.81; Ga125 4.25 0.82 15.27; Ga126 7.29 -0.88 15.23; Ga127 1.55 -0.90 15.25; O135 2.80 0.00 16.39; C136 2.35 0.89 17.45; H137 3.22 1.37 17.90; H138 1.69 1.66 17.06; H139 1.83 0.30 18.20; O140 5.78 -0.08 16.20; C141 5.51 -0.85 17.40; H142 4.88 -1.71 17.17; H143 5.01 -0.21 18.13; H144 6.46 -1.18 17.82"}, {"state": "CH₃OH", "formula": "CH₄O", "bonded_neighbours_Å": {"H1": "O2 0.96"}, "bader_charges_e": {"H1": 0.56, "O2": -1.11}}, {"state": "HF", "formula": "HF", "bonded_neighbours_Å": {"H1": "F2 0.92"}, "bader_charges_e": {"H1": 0.72, "F2": -0.72}}, {"state": "the surface without its Ga atom and 3 F", "formula": "Ga₄₇O₅₆F₂₉", "other_starts_relaxed_by_dft_lie_higher_by_eV": [0.31], "bonded_neighbours_Å": {"Ga125": "F129 1.74, O103 1.90, O102 1.94, O115 1.96, O113 2.07", "O115": "Ga117 1.78, Ga99 1.89, Ga125 1.96", "O102": "Ga81 1.84, Ga98 1.87, Ga125 1.94", "Ga117": "F131 1.72, F110 1.94, O115 1.78, O90 1.88", "F129": "Ga125 1.74", "F127": "Ga124 1.72", "Ga97": "O112 1.91, O101 1.92, O85 1.93, O105 2.07, O73 2.13, F110 1.94", "Ga124": "F127 1.72, F109 1.87, O114 1.83, O101 1.87"}, "gap_eV": {"r²SCAN+rVV10": 3.19, "HSE06-D3(BJ)": 4.46}, "dipole_e_Å": -0.48, "positions_Å": "Ga97 4.27 13.74 13.60; O102 1.35 11.76 13.66; O115 -0.17 13.72 14.86; Ga117 1.11 14.94 15.05; Ga124 4.48 10.82 15.21; Ga125 -0.06 11.77 14.98; F127 4.19 11.77 16.62; F129 -0.16 11.69 16.72"}, {"state": "GaF(OCH₃)₂", "formula": "GaC₂H₆O₂F", "other_starts_relaxed_by_dft_lie_higher_by_eV": [0.09], "bonded_neighbours_Å": {"Ga1": "O3 1.75, O8 1.75, F2 1.75"}, "bader_charges_e": {"Ga1": 1.91, "F2": -0.73, "O3": -1.16, "O8": -1.16}, "homo_lumo_gap_eV": {"r²SCAN+rVV10": 4.98, "HSE06-D3(BJ)": 6.08}, "positions_Å": "Ga1 8.16 9.42 8.16; F2 9.04 9.08 6.68; O3 7.46 8.08 9.03; C4 7.60 6.74 8.55; H5 6.61 6.33 8.33; H6 8.21 6.68 7.64; H7 8.07 6.14 9.32; O8 8.03 11.08 8.68; C9 8.64 12.13 7.92; H10 9.39 12.62 8.54; H11 9.12 11.77 7.01; H12 7.87 12.86 7.65"}, {"state": "GaF₃", "formula": "GaF₃", "bonded_neighbours_Å": {"Ga1": "F4 1.72, F2 1.72, F3 1.72"}, "bader_charges_e": {"Ga1": 2.07, "F4": -0.69}}, {"state": "the surface without its Ga atom and 3 F, with its other metal atoms free to change sites", "formula": "Ga₄₇O₅₆F₂₉", "other_starts_relaxed_by_dft_lie_higher_by_eV": [0.27, 0.5], "bonded_neighbours_Å": {"Ga124": "O112 1.88, O114 1.89, O102 1.91, O103 1.95, F127 1.94", "O114": "Ga116 1.81, Ga124 1.89, Ga99 1.94", "O102": "Ga81 1.82, Ga98 1.89, Ga124 1.91", "Ga116": "F130 1.72, F126 1.92, O114 1.81, O90 1.85", "F127": "Ga125 1.87, Ga124 1.94", "Ga97": "O85 1.89, O111 1.89, O101 1.93, O105 2.02, O73 2.20, F126 1.94", "Ga98": "O86 1.87, O112 1.88, O102 1.89, O107 1.96, O74 1.98", "Ga125": "F128 1.86, F127 1.87, F110 1.90, F109 1.90, O103 2.02, O104 2.03"}, "gap_eV": {"r²SCAN+rVV10": 3.37, "HSE06-D3(BJ)": 4.61}, "dipole_e_Å": -0.31}, {"state": "(GaF(OCH₃)₂)₂", "formula": "Ga₂C₄H₁₂O₄F₂", "bonded_neighbours_Å": {"Ga1": "F2 1.75, O8 1.77, O3 1.90, O15 1.91", "Ga13": "F14 1.75, O20 1.77, O3 1.90, O15 1.91"}, "bader_charges_e": {"Ga1": 1.99, "Ga13": 1.99, "F14": -0.74, "O20": -1.19}}, {"state": "Si(CH₃)₃(OCH₃)", "formula": "SiC₄H₁₂O", "bonded_neighbours_Å": {"Si1": "O14 1.65, C6 1.86, C10 1.87, C2 1.87"}, "bader_charges_e": {"Si1": 3.05, "C10": -0.73, "O14": -1.42}}, {"state": "SiF(CH₃)₃", "formula": "SiC₃H₉F", "bonded_neighbours_Å": {"Si1": "F2 1.61, C11 1.86, C3 1.86, C7 1.86"}, "bader_charges_e": {"Si1": 3.06, "F2": -0.88, "C11": -0.75}}]}, "run_times": ["r²SCAN+rVV10 relaxation in our DFT code, with the learned potential PET-MAD choosing the steps, 15 runs (132 to 144 atoms): 33 to 250 s each on 16 vCPUs (AMD EPYC, Intel Xeon).", "r²SCAN+rVV10 single point in our DFT code, with a search for lower electronic states, 15 runs (132 to 144 atoms): 56 to 312 s each on 16 vCPUs (AMD EPYC, Intel Xeon).", "search for low forms with the learned potential PET-MAD and D3(BJ), 5 runs (132 to 144 atoms): 1,574 to 3,575 s each on 16 vCPUs (AMD EPYC, Intel Xeon).", "search for low forms with the learned potential PET-MAD and D3(BJ), 3 runs (132 to 136 atoms): 1,759 to 1,982 s each on 32 vCPUs (AMD EPYC, Intel Xeon).", "rev-vdW-DF2 single point in our DFT code, with a search for lower electronic states, 5 runs (132 to 144 atoms): 44 to 142 s each on 16 vCPUs (AMD EPYC, Intel Xeon).", "RPBE single point in our DFT code, with a search for lower electronic states, 5 runs (132 to 144 atoms): 32 to 104 s each on 16 vCPUs (AMD EPYC, Intel Xeon).", "HSE06-D3(BJ) single point in our DFT code, with a search for lower electronic states, 3 runs (132 to 136 atoms): 14 to 20 s each on one H200.", "ωB97M-V single point in our DFT code, with a search for lower electronic states, 3 runs (132 to 136 atoms): 28 to 46 s each on one H200.", "HSE06-D3(BJ) single point in our DFT code, with a search for lower electronic states, 2 runs (140 to 144 atoms): 413 to 528 s each on 16 vCPUs (AMD EPYC).", "ωB97M-V single point in our DFT code, with a search for lower electronic states, 2 runs (140 to 144 atoms): 1,644 to 2,859 s each on 16 vCPUs (AMD EPYC, Intel Xeon).", "search for a molecule's low forms with the learned potential OrbMol-v2, 7 runs (2 to 23 atoms): 9 to 144 s each on 8 vCPUs (AMD EPYC, Intel Xeon).", "r²SCAN+rVV10 relaxation of a molecule in our DFT code, with the learned potential OrbMol-v2 choosing the steps, 8 runs (2 to 24 atoms): 12 to 123 s each on 16 vCPUs (AMD EPYC, Intel Xeon).", "r²SCAN+rVV10 single point of a molecule in our DFT code, with a search for lower electronic states, 7 runs (2 to 18 atoms): 29 to 178 s each on 8 vCPUs (AMD EPYC, Intel Xeon).", "rev-vdW-DF2 single point of a molecule in our DFT code, with a search for lower electronic states, 6 runs (2 to 18 atoms): 18 to 124 s each on 8 vCPUs (AMD EPYC, Intel Xeon).", "RPBE single point of a molecule in our DFT code, with a search for lower electronic states, 6 runs (2 to 18 atoms): 9 to 63 s each on 8 vCPUs (AMD EPYC, Intel Xeon).", "HSE06-D3(BJ) single point of a molecule in our DFT code, with a search for lower electronic states, 4 runs (2 to 14 atoms): 19 to 38 s each on 8 vCPUs (AMD EPYC).", "ωB97M-V single point of a molecule in our DFT code, with a search for lower electronic states, 3 runs (2 to 6 atoms): 61 to 80 s each on 8 vCPUs (AMD EPYC).", "HSE06-D3(BJ) single point of a molecule in our DFT code, with a search for lower electronic states, 2 runs (12 to 24 atoms): 37 to 334 s each on 16 vCPUs (AMD EPYC, Intel Xeon).", "ωB97M-V single point of a molecule in our DFT code, with a search for lower electronic states, 2 runs (12 to 24 atoms): 131 to 223 s each on 16 vCPUs (AMD EPYC).", "r²SCAN+rVV10 single point of a molecule in our DFT code, with a search for lower electronic states (24 atoms): 145 s on 16 vCPUs (Intel Xeon).", "rev-vdW-DF2 single point of a molecule in our DFT code, with a search for lower electronic states (24 atoms): 59 s on 16 vCPUs (Intel Xeon).", "RPBE single point of a molecule in our DFT code, with a search for lower electronic states (24 atoms): 27 s on 16 vCPUs (AMD EPYC).", "HSE06-D3(BJ) single point of a molecule in our DFT code, with a search for lower electronic states (18 atoms): 10 s on one H200.", "ωB97M-V single point of a molecule in our DFT code, with a search for lower electronic states, 2 runs (14 to 18 atoms): 18 to 20 s each on one H200.", "a run of our DFT code that needed more memory (14 atoms): 55 s on 8 vCPUs (AMD EPYC)."]}